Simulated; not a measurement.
{"formula": "Rb", "space_group": "Im-3m", "property": "the elastic constants, and the bulk, shear and Young's moduli", "method": {"name": "small strains, starting from the crystal as relaxed in revPBE+D3", "program": "our DFT code", "run_in": "revPBE+D3", "as_run": ["Our DFT code strained the relaxed crystal, in revPBE+D3."], "in_general": "The cell is strained slightly along each independent direction, its atoms are relaxed, and the elastic constants are read from the stresses, in the ground state's own method and magnetic order. The moduli are Hill's means for a dense polycrystal at 0 K. They say how a perfect crystal gives at first, and nothing of when it yields or breaks. Our DFT code, VASP or ABINIT gives the forces and stresses, and our own scripts fit the constants to them. Outside our DFT code they also relax the atoms, and they correct VASP's stress for its cutoff."}, "notes": ["Our DFT code strained the relaxed crystal, in revPBE+D3."], "caution": "Some of these results are doubtful; see the notes after them.", "values": {"bulk_modulus_in_GPa": 3, "shear_modulus_in_GPa": 1, "Young's_modulus_in_GPa": 3}, "structure": {"cell": {"a": 5.642}, "sites": [["Rb", "2a", 0, 0, 0]], "relaxed_in": "revPBE+D3", "starting_structure": "a measured one from the Crystallography Open Database"}, "notes_on_the_results": {"notes": ["Elastic constants in GPa (atoms relaxed under strains of about 2%): C₁₁ = 3.3, C₁₂ = 2.6, C₄₄ = 2.2.", "A polycrystal, by Hill's mean: bulk modulus 2.9 GPa, shear modulus 1.1 GPa, Young's modulus 2.8 GPa, Poisson's ratio 0.34. The crystal is so anisotropic that the mean is only a rough guide, since Reuss's and Voigt's bounds put the shear modulus between 0.7 and 1.4 GPa."]}, "run_times": {"this_calculation": ["Our DFT code, revPBE+D3 relaxation in a fixed cell for the elastic constants, 2 runs (1 atom, 17×17×17 k-mesh, 1 step): 5 to 6 s each on 4 vCPUs (AMD EPYC)."]}}